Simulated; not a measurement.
{"formula": "La2Ir3PdSn4", "space_group": "P-4m2", "property": "Mössbauer parameters", "of": {"nucleus": "119Sn"}, "method": {"name": "r²SCAN", "program": "dft", "known_error": "In our tests its isomer shifts missed 27 measured ones by 0.12 mm/s on average, and its splittings were typically a quarter off, and too large for tin(II)."}, "notes": ["The parameters are for atoms at rest. Velocities are for the γ ray of 23.87 keV. The splitting has the sign of eQVzz, for the excited level's tabulated quadrupole moment Q of −132 mb (Stone, IAEA, INDC(NDS)-0833, 2021). A site's number counts its element's sites in the structure's order.", "The isomer shift is against CaSnO₃ or SnO₂, from the density at the nucleus by a straight line that is fitted to the measured shifts of 27 sites. How well it ranks similar crystals hasn't been tested.", "Spin–orbit coupling is left out, which can move the gradients at and beside Ir and Sn. In our tests it moved some heavy elements' by next to nothing, and Bi's in Bi₂Se₃ by over half."], "structure": {"cell": {"a": 4.562, "c": 10.675}, "sites": [["La", "2g", 0, 0.5, 0.2521], ["Ir", "1a", 0, 0, 0], ["Ir", "2g", 0, 0.5, 0.6308], ["Pd", "1b", 0.5, 0.5, 0], ["Sn", "1c", 0.5, 0.5, 0.5], ["Sn", "1d", 0, 0, 0.5], ["Sn", "2g", 0, 0.5, 0.8728]], "relaxed_in": "r²SCAN", "starting_structure": "a calculated one from the Alexandria database"}, "values": {"sites": {"Sn1": {"isomer_shift_mm_per_s": 1.55, "quadrupole_splitting_mm_per_s": 0.61, "Vzz_1e21_V_per_m2": -7.41, "asymmetry": 0, "Vzz_axis": "along c"}, "Sn2": {"isomer_shift_mm_per_s": 1.56, "quadrupole_splitting_mm_per_s": 0.63, "Vzz_1e21_V_per_m2": -7.58, "asymmetry": 0, "Vzz_axis": "along c"}, "Sn3": {"isomer_shift_mm_per_s": 1.59, "quadrupole_splitting_mm_per_s": -0.77, "Vzz_1e21_V_per_m2": 8.65, "asymmetry": 0.7, "Vzz_axis": "at right angles to c"}}, "mean_isomer_shift_mm_per_s": 1.57}, "ground_state": {"method": "r²SCAN", "program": "dft", "energy_above_hull_meV_per_atom": 14, "magnetic_order": "none"}, "notes_on_the_results": {"notes": ["By Löwdin's projections, Sn1's valence shell holds 1.33 s and 2.74 p electrons, of which the p orbital along the axis of Vzz holds 1.00 electrons, and the two across it 0.87 each on average; Sn2's valence shell holds 1.34 s and 2.73 p electrons, of which the p orbital along the axis of Vzz holds 1.00 electrons, and the two across it 0.87 each on average; Sn3's valence shell holds 1.37 s and 2.85 p electrons, of which the p orbital along the axis of Vzz holds 0.93 electrons, and the two across it 0.96 each on average. These counts move charge from anions to cations, so they compare only between sites with like neighbours, and to about 0.03 electron. In our tests an imbalance of under 0.2 electron followed the gradient poorly. In a few test crystals an s electron was worth about +3.6 mm/s of shift, and a p electron −0.4."]}, "run_times": {"this_property": ["r²SCAN single point with electric field gradients (10 atoms, 1,800 k-points): 34 s on 16 vCPUs (AMD EPYC).", "r²SCAN single point with electric field gradients (10 atoms, 784 k-points): 55 s on 4 vCPUs (AMD EPYC).", "r²SCAN single point (10 atoms, 384 k-points): 42 s on 4 vCPUs (AMD EPYC).", "Together these used 16 vCPU-minutes."]}}